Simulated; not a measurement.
{"formula": "MnGa2Br8", "space_group": "C2/m", "property": "effective masses", "method": {"name": "r²SCAN+U+rVV10 without spin–orbit coupling or phonons, as the bare bands' conductivity masses, averaged over each edge's carriers at 300 K", "program": "The DFT code and BoltzTraP2 26.3.1"}, "notes": ["A carrier's mass is the harmonic mean over directions.", "The distance to the next band is the least at one k-point, among the states within 0.1 eV of the edge.", "The moments are held in their order, which a real crystal may have lost at 300 K. Another order, even of nearly the same energy, can halve or double a heavy mass.", "Values are capped at 50 mₑ. A heavier mass is only rough, and the interpolation's noise can make it far too light.", "These masses can depend strongly on the U, and with the same U two codes differed by a quarter in one of our tests. Real carriers in such a crystal may hop as small polarons, which are left out.", "The remaining notes are on the crystal's structure and ground state.", "In our tests on five chlorides and bromides, the gap in r²SCAN with a U was up to 1.5 eV too narrow.", "r²SCAN+U+rVV10 can choose the wrong magnetic order, or give one to a crystal that really has none."], "caution": "Some of these results are doubtful; see the notes after them.", "structure": {"cell": {"a": 13.345, "b": 8.035, "c": 6.313, "beta": 92.99}, "sites": [["Mn", "2a", 0, 0, 0], ["Ga", "4i", 0.1782, 0, 0.6226], ["Br", "4i", 0.1747, 0, 0.2501], ["Br", "4i", 0.3428, 0, 0.7418], ["Br", "8j", 0.086, 0.2267, 0.7558]], "relaxed_in": "r²SCAN+U+rVV10 (U = 1.7 eV on Mn)", "starting_structure": "a calculated one from the Open Quantum Materials Database"}, "values": {"electron_mass_mₑ": 0.53, "electron_masses_by_direction_mₑ": {"at 2° from the normal to the bc plane": 0.38, "along b": 0.55, "at 2° from c": 0.8}, "electron_density_of_states_mass_mₑ": 0.52, "effective_density_of_conduction_states_at_300_K_per_cm3": 9.5e+18, "distance_to_the_next_conduction_band_of_its_spin_eV": 0.54, "hole_mass_mₑ": 11, "hole_masses_by_direction_mₑ": {"at 17° from [10−1]": 5.0, "along b": 18, "at 23° from [101]": "over 50"}, "hole_density_of_states_mass_mₑ": 8.9, "effective_density_of_valence_states_at_300_K_per_cm3": 6.6e+20, "distance_to_the_next_valence_band_of_its_spin_eV": 0.06}, "ground_state": {"method": "r²SCAN+U+rVV10", "program": "dft", "energy_above_hull_meV_per_atom": 0, "magnetic_order": "antiferromagnetic"}, "notes_on_the_results": {"notes": ["Holes: 5.00 mₑ at 17° from [10−1], 17.8 along b and 95 at 23° from [101], with a harmonic mean of 11.2. Their density-of-states mass, with all bands and valleys, is 8.85 mₑ. At the edge's own wavevector, the next band of its spin lies 0.17 eV lower. Among the states within 0.1 eV of the edge, that vertical distance falls to about 0.06 eV.", "The magnetic cell is twice as large as the crystal's primitive cell. That folds the bands, so the next band can be the same one, brought from another wavevector.", "The remaining notes are on the crystal's structure and ground state.", "The crystal's relaxation moved far from the starting structure."], "on_the_method": {"known_error": "We have no test on magnets or on bands as narrow as its holes', whose masses depend strongly on the functional and the U, and whose real carriers often hop as small polarons."}}, "run_times": {"this_property": ["r²SCAN+U+rVV10 single point with band energies, 6 runs (22 atoms, 72 k-points, spin-polarised): from 22 s (bands at 24 k-points) to 2.3 min (bands at 320 k-points) on 16 vCPUs, summing to 7.0 min.", "BoltzTraP2, band interpolation and Boltzmann transport (22 atoms, 20 bands, 473 irreducible k-points): 13 s on 4 vCPUs (Intel Xeon).", "Together these used 1.9 vCPU-hours."]}}